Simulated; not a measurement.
{"formula": "La2S3", "space_group": "Pnma", "property": "point defect", "of": {"defect": "Sm on La's site", "site": ["La", "4c", 0.2645, 0.25, 0.9558]}, "method": {"name": "r²SCAN+rVV10 supercell at one k-point, searched from several starting structures in PBEsol, corrected for its size, and set against HSE06's band edges, with the 4f electrons of Sm held in the core, as many as Sm³⁺ has", "program": "VASP 6.6.1, with our DFT code for the band edges and the permittivity, and pydefect 0.10.1 for the correction", "known_error": "This sort of defect wasn't checked systematically, but donors' levels deeper than 0.1 eV were 0.4 eV from measured ones on average, and anion vacancies' 0.6 eV; any level at which the 4f shell of Sm gains or loses an electron is missing, and so is any charge that needs one, and localised holes were up to 0.8 eV too deep; formation energies were 0.5 eV off for Schottky and Frenkel pairs, nearly all in halides, and a like calculation of neutral oxygen vacancies was 0.8 eV off."}, "notes": ["Charges from +2 to −2 were calculated, in a supercell of 80 atoms whose images lie 11.2 Å apart. There, at one mean-value k-point, away from Γ, VASP relaxed 18 defect structures with PBEsol, and then, with r²SCAN+rVV10, the best at each charge that the defect held. A relaxation stops, often at its first step in the second functional, once it is predicted to gain under 4 meV more in the first or 8 meV in the second, and that gain is counted. One that runs out of steps may have up to 50 meV left. The size correction (after Kumagai and Oba) uses a static permittivity of 18 to 20 by axis. Of two sites it is on the one that is lowest at a charge of 0, by 0.15 eV in PBEsol. Its other charges were started only there, and on another site its levels may differ.", "The competing phases have Sm only as trivalent, so a real phase with another valence could raise the defect's least cost.", "An electron that might trap itself beside it wasn't sought. Only the nearest neighbours are listed, so longer bonds may be left out.", "The remaining notes are on the crystal's structure and ground state.", "The gap in r²SCAN+rVV10 is typically 20 to 30% too narrow, by our tests."], "caution": "Some of these results are doubtful; see the notes after them.", "values": {"host_band_gap_eV": 1.73, "stable_charges": [1, 0], "transition_levels": [{"charges": "+1/0", "above_valence_band_eV": 0.13, "below_conduction_band_eV": 1.59, "kind": "hole localised at the defect"}], "formation_energy_with_fermi_level_at_valence_band_top_eV": {"+2": 0.32, "+1": -0.07, "0": 0.07}, "formation_energy_with_fermi_level_in_mid_gap_eV": 0.07, "growth_for_these_energies": {"favours_the_defect": "most", "chemical_potentials_from_elements_at_0_K_eV": {"Sm": -5.52, "La": -5.73}, "in_equilibrium_with": ["solid LaSmS₃ from Alexandria"]}, "unpaired_electrons_outside_4f_shells": {"+1": 1, "0": 0}}, "structure": {"cell": {"a": 7.587, "b": 4.15, "c": 15.844}, "sites": [["La", "4c", 0.145, 0.25, 0.2045], ["La", "4c", 0.2645, 0.25, 0.9558], ["S", "4c", 0.0103, 0.25, 0.3903], ["S", "4c", 0.1462, 0.25, 0.7802], ["S", "4c", 0.3714, 0.25, 0.567]], "relaxed_in": "r²SCAN+rVV10", "starting_structure": "a measured one from the Crystallography Open Database"}, "ground_state": {"method": "r²SCAN+rVV10", "program": "our DFT code", "energy_above_hull_meV_per_atom": 0, "magnetic_order": "none"}, "notes_on_the_results": {"notes": ["Aligned by the mean electrostatic potential, HSE06's valence-band top lies 0.32 eV below r²SCAN+rVV10's, and its conduction-band bottom 0.12 eV above r²SCAN+rVV10's, whose gap is 1.29 eV with the supercell's settings. Unless it is said below, a deep level stays put while those edges move, so its depth changes by that edge's shift.", "At the level (+1/0) the hole is localised on a pair of S that were 3.15 Å apart. Its energy is taken from the orbital that it empties, in the distorted cell with that orbital filled, since r²SCAN would spread it out, and moves with the valence-band top from r²SCAN to HSE06.", "At a charge of 0, it has 7 S at 2.82 to 3.05 Å, where La had 7 S at 2.88 to 3.07 Å. At a charge of +1 the defect has the localised hole. It is shared by two S, which close from 3.15 to 2.78 Å and hold 36% and 30% of its orbital.", "At a charge of +2 it or the atoms near it can rearrange, but the best such structure that was found misses being stable by 0.39 eV where it comes nearest: it has 6 S at 2.66 to 2.89 Å, where La had 7 S at 2.88 to 3.07 Å (of which 1 S is now 3.53 Å away), and lies 0.5 Å off the site, and one S atom has moved 1.4 Å off its site, and two S have formed a bond of 2.14 Å.", "The 4f electrons of Sm are held in the core, so any band edge, level or trapping that they would bring is left out. Much of the conduction-band bottom lies on La, whose 4f levels r²SCAN+rVV10 misplaces, so the defect's levels are less sure than usual.", "These further numbers aren't settled. The distortion that traps the hole costs 0.70 eV, so that its light would peak at 0.90 eV.", "With the Fermi level less than 0.07 eV above the valence-band top its energy is below zero, so it would form until it had pushed the Fermi level back.", "The remaining notes are on the crystal's structure and ground state.", "Learned potentials relaxed some other structures of this formula and put them higher, and DFT didn't calculate them, so one may still be lower."]}, "run_times": {"this_property": ["Our DFT code, r²SCAN single point, 2 runs (20 atoms): 29 s (24 k-points) and 52 s (80 k-points) on 4 vCPUs (AMD EPYC).", "Our DFT code, r²SCAN single point with band energies (20 atoms, 24 k-points, bands at 44 k-points): 15 s on 16 vCPUs (AMD EPYC).", "Our DFT code, r²SCAN single point with band energies (20 atoms, 24 k-points, bands at 4 k-points): 21 s on 4 vCPUs (AMD EPYC).", "Our DFT code, HSE06 single point with band energies (20 atoms, 30 k-points, bands at 1 k-point): 2.1 min on 32 vCPUs (AMD EPYC).", "Our DFT code, r²SCAN single point with band energies (20 atoms, 40 k-points, bands at 4 k-points): 22 s on 4 vCPUs (AMD EPYC).", "Our DFT code, r²SCAN DFPT Γ-point phonons, permittivity and Born charges with their ground state (20 atoms, 40 k-points, further k-points of its own for the field's response): 1.7 min on 16 vCPUs (AMD EPYC).", "pydefect, finite-size charge corrections, 23 runs: 2 to 9 s each on 4 vCPUs, summing to 79 s.", "Its runs, timed or not, include those on the perfect crystal, and any on an element, but not those behind its hull of competing phases."]}}